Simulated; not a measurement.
{"formula": "Rh4Zn2AlSn", "space_group": "P4/mmm", "property": "surface energy and work function", "of": {"face": "(1 0 1)", "terminations": ["half a plane of Rh, with AlSn at 0.85 Å, 2 Rh at 1.73 Å and 2 Zn at 2.61 Å beneath it as cut", "half a plane of Rh, with 2 Zn at 0.85 Å, 2 Rh at 1.73 Å and AlSn at 2.60 Å beneath it as cut"]}, "method": {"name": "r²SCAN on a slab", "program": "dft", "known_error": "In our r²SCAN tests, work functions were 0.2 eV too low on average and up to 0.7 (37 faces of 16 crystals), and five elements' mean surface energies within 21% of measurement; compounds' are untested."}, "notes": ["The surface stress is rough: in our test on one face of a metal, it went from 0.8 to 1.9 N/m with the mesh and the thickness.", "The cut leaves half of one plane on each side, and a face that ends in a whole plane can have very different values.", "The slab's two sides differ, so its energy and stress are their means, and any pair of numbers is in the order of the terminations.", "The slab is bare and stoichiometric. A learned potential (PET-OMat) chose its cut and starting positions, from which r²SCAN relaxed it, with its middle held. A reconstruction may have been missed, and no other thickness was tried.", "The values leave out spin–orbit coupling."], "values": {"mean_surface_energy_J_per_m2": 2.13, "work_function_eV": [4.64, 4.72], "mean_tensile_surface_stress_averaged_over_directions_N_per_m": 2.0, "outer_atoms_move_out_from_slab_middle_A": [{"Rh": -0.22}, {"Rh": -0.34}]}, "structure": {"cell": {"a": 4.298, "c": 6.091}, "sites": [["Rh", "4i", 0, 0.5, 0.2583], ["Zn", "1a", 0, 0, 0], ["Zn", "1d", 0.5, 0.5, 0.5], ["Al", "1b", 0, 0, 0.5], ["Sn", "1c", 0.5, 0.5, 0]], "relaxed_in": "r²SCAN", "starting_structure": "a calculated one from the Open Quantum Materials Database", "slab": {"atoms": 24, "thickness_A": 10.5, "surface_cell": {"a": 4.3, "b": 7.45, "gamma": 90.0}}}, "ground_state": {"method": "r²SCAN", "program": "dft", "energy_above_hull_meV_per_atom": 6, "magnetic_order": "none"}, "notes_on_the_results": {"notes": ["The cut breaks 18.7 Rh–Zn (2.60 to 2.66 Å), 12.5 Rh–Rh (3.04 Å), 12.5 Rh–Sn (2.66 Å), 9.4 Zn–Al (3.04 to 3.05 Å), 9.4 Zn–Sn (3.04 to 3.05 Å) and 6.2 Rh–Al (2.60 Å) bonds per nm², for the two new faces together.", "Another cut of this face gives 2.12 J/m², as the mean of its two sides.", "Another cut of this face gives 2.04 J/m²."]}, "run_times": {"this_property": ["The learned potential PET-OMat, first guess at the structure, which DFT may not use (8 atoms): 7 s on 4 vCPUs (Intel Xeon).", "The learned potential PET-OMat, screening and relaxations of candidate slabs, 4 runs (at most 112 atoms): from 16 s (1 face) to 1.9 min (13 faces) on 16 vCPUs (Intel Xeon), summing to 3.1 min.", "r²SCAN relaxation in a fixed cell, 5 runs (cell with vacuum): from 22 s (24 atoms, 45 k-points, 5 steps) to 85 s (48 atoms, 36 k-points, 5 steps) on 16 vCPUs, summing to 3.5 min.", "r²SCAN single point, 7 runs: from 9 s (16 atoms, 891 k-points) to 1.8 min (48 atoms, 81 k-points, cell with vacuum) on 16 vCPUs, summing to 6.4 min.", "r²SCAN single point, 2 runs (8 atoms): 31 s (1,872 k-points) and 53 s (1,976 k-points) on 4 vCPUs (Intel Xeon).", "Together these used 3.6 vCPU-hours.", "These runs were for 5 cuts of its faces together."]}}